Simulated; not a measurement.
{"formula": "Y4CoRu", "space_group": "C2/c", "property": "plasma frequency and Fermi velocity", "method": {"name": "r²SCAN", "program": "The DFT code and BoltzTraP2 26.3.1", "known_error": "In our tests on 28 metals, its plasma frequencies missed the measured ones by 13% in the median and were mostly too high, most of all in the magnets Fe and FeSn, at 1.7 and 2.6 times the measured."}, "notes": ["BoltzTraP2 interpolated the bands from 589 irreducible k-points. The sums over the Fermi surface are at 300 K, without spin–orbit coupling. The plasma frequency is Drude's, unscreened. All electrons are taken to have one mean free path λ, which isn't calculated. Correlations that make electrons heavier are left out.", "These are the figures of the magnetic order that is given, and can change much with that order.", "The remaining notes are on the crystal's structure and ground state.", "r²SCAN puts the magnetic metals Cr, Fe and Co too low in energy beside many of their compounds, so one that has been made can seem unstable, most of all where that element is among its competing phases.", "r²SCAN can give a metal moments that are too large, or that the real one lacks, and can choose the wrong order."], "caution": "The crystal's structure or ground state is in some doubt; see the notes after the results.", "values": {"plasma_frequency_eV": 2.09, "rms_fermi_velocity_1e5_m_per_s": 2.37, "resistivity_times_mean_free_path_1e-16_ohm_m2": 29.5, "lowest_plasma_frequency_eV": 1.76, "highest_plasma_frequency_eV": 2.38, "resistivity_times_mean_free_path_along_best_axis_1e-16_ohm_m2": 23.1, "resistivity_times_mean_free_path_along_worst_axis_1e-16_ohm_m2": 41.1, "spin_polarisation_of_current_percent": -19}, "structure": {"cell": {"a": 8.916, "b": 12.958, "c": 6.284, "beta": 125.38}, "sites": [["Y", "8f", 0.1322, 0.1779, 0.0995], ["Y", "8f", 0.1983, 0.4389, 0.2639], ["Co", "4e", 0, 0.0013, 0.25], ["Ru", "4e", 0, 0.6353, 0.25]], "relaxed_in": "r²SCAN", "starting_structure": "a calculated one from the Alexandria database"}, "ground_state": {"method": "r²SCAN", "program": "dft", "energy_above_hull_meV_per_atom": 72, "magnetic_order": "ferrimagnetic", "kind_of_order_is_decided_in_this_method": false}, "notes_on_the_results": {"notes": ["The plasma frequency is 2.38 eV at 15° from the normal to the bc plane, 2.08 at 15° from c and 1.76 along b, with a root mean square of 2.09.", "The resistivity times λ is 23.1 × 10⁻¹⁶ Ω m² at 17° from the normal to the bc plane, 29.3 at 17° from c and 41.1 along b, with a harmonic mean of 29.5.", "The mean plasma frequency is 1.32 eV for the majority spin and 1.61 eV for the minority spin, which add in squares. In these sums the two spins have 0.36 and 0.37 states per eV and atom, with root-mean-square velocities of 2.14 and 2.58 × 10⁵ m/s. With one relaxation time, the current's spin polarisation is 19%, in favour of the minority spin.", "The remaining notes are on the crystal's structure and ground state.", "The magnetic order is undecided, since the lowest states are too close to rank with confidence."]}, "run_times": {"this_property": ["r²SCAN single point with band energies, 5 runs (12 atoms, 336 k-points, spin-polarised): from 38 s (bands at 205 k-points) to 83 s (bands at 320 k-points) on 16 vCPUs (AMD EPYC), summing to 4.8 min.", "BoltzTraP2, band interpolation and Boltzmann transport, 3 runs (12 atoms, 15 bands): from 4 s (89 irreducible k-points) to 6 s (589 irreducible k-points) on 4 vCPUs (Intel Xeon), summing to 14 s.", "Together these used 77 vCPU-minutes."]}}